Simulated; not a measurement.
{"formula": "CaAs", "space_group": "P-62m", "property": "surface energy and work function", "of": {"face": "(1 1 -2 0)", "terminations": ["Ca, with 2 Ca at 0.21 Å and 6 As at 1.44 Å beneath it as cut", "2 Ca, with Ca at 0.20 Å and 6 As at 1.37 Å beneath it as cut"]}, "method": {"name": "r²SCAN+rVV10 on a slab", "program": "dft", "known_error": "In our r²SCAN tests, work functions were 0.2 eV too low on average and up to 0.7 (37 faces of 16 crystals), and five elements' mean surface energies within 21% of measurement; compounds' are untested."}, "notes": ["The surface stress is rough: in our test on one face of a metal, it went from 0.8 to 1.9 N/m with the mesh and the thickness.", "The cut breaks 15.0 Ca–As (2.97 to 3.04 Å) bonds per nm², for the two new faces together.", "The slab's two sides differ, so its energy and stress are their means, and any pair of numbers is in the order of the terminations.", "The slab is bare and stoichiometric. A learned potential (PET-OMat) chose its cut and starting positions, from which r²SCAN+rVV10 relaxed it, with its middle held. A reconstruction may have been missed, and no other thickness was tried."], "caution": "The crystal's structure or ground state is in some doubt; see the notes after the results.", "structure": {"cell": {"a": 7.831, "c": 5.884}, "sites": [["Ca", "3f", 0.3156, 0, 0], ["Ca", "3g", 0.6496, 0, 0.5], ["As", "2e", 0, 0, 0.2879], ["As", "4h", "1/3", "2/3", 0.2171]], "relaxed_in": "r²SCAN+rVV10", "starting_structure": "a measured one from the Crystallography Open Database", "slab": {"atoms": 36, "thickness_A": 11.7, "surface_cell": {"a": 5.88, "b": 13.56, "gamma": 90.0}}}, "values": {"mean_surface_energy_J_per_m2": 0.87, "work_function_eV": [1.93, 2.15], "mean_tensile_surface_stress_averaged_over_directions_N_per_m": 0.1, "outer_atoms_move_out_from_slab_middle_A": [{"Ca": -0.29}, {"Ca": -0.34}]}, "ground_state": {"method": "r²SCAN+rVV10", "program": "dft", "energy_above_hull_meV_per_atom": 0, "magnetic_order": "none"}, "notes_on_the_results": {"notes": ["The slab has a gap of 0.14 eV, at whose middle the Fermi level is taken.", "The remaining notes are on the crystal's structure and ground state.", "Learned potentials relaxed some other structures of this formula and put them higher, and DFT didn't calculate them, so one may still be lower.", "In r²SCAN+rVV10, a gap as narrow as this crystal's is often half the real one, or less."]}, "run_times": {"this_property": ["The learned potential PET-OMat, first guess at the structure, which DFT may not use (12 atoms): 9 s on 4 vCPUs (Intel Xeon).", "The learned potential PET-OMat, screening and relaxations of candidate slabs, 3 runs (at most 128 atoms): from 36 s (1 face) to 3.8 min (13 faces) on 16 vCPUs, summing to 6.5 min.", "r²SCAN+rVV10 relaxation in a fixed cell, 4 runs (cell with vacuum): from 25 s (24 atoms, 25 k-points, 5 steps) to 99 s (48 atoms, 15 k-points, 6 steps) on 16 vCPUs (AMD EPYC), summing to 3.6 min.", "r²SCAN+rVV10 single point, 8 runs: from 17 s (12 atoms, 588 k-points) to 1.8 min (48 atoms, 28 k-points, cell with vacuum) on 16 vCPUs (AMD EPYC), summing to 6.8 min.", "r²SCAN+rVV10 single point with band energies, 2 runs (cell with vacuum): 88 s (36 atoms, 40 k-points, bands at 18 k-points) and 2.4 min (48 atoms, 28 k-points, bands at 14 k-points) on 16 vCPUs (AMD EPYC).", "Together these used 5.6 vCPU-hours.", "These runs were for 4 cuts of its faces together."]}}